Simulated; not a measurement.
{"formula": "Tl2F5", "space_group": "C2/c", "property": "band gap", "method": {"name": "HSE06, without phonons or spin–orbit coupling, but for the values that name the coupling", "program": "dft", "known_error": "In our tests HSE06 closed several narrow gaps, of up to 0.3 eV, and an optical one of 0.75 eV. A zero can also be false where the real crystal has a lower symmetry."}, "notes": ["The calculation keeps the crystal's symmetry, so it could miss a gap that needs orbitals or charges to order, or atoms to pair."], "caution": "The crystal's structure or ground state is in some doubt; see the notes after the results.", "structure": {"cell": {"a": 12.773, "b": 5.213, "c": 5.945, "beta": 100.51}, "sites": [["Tl", "8f", 0.1163, 0.2268, 0.0899], ["F", "4e", 0, 0.9303, 0.25], ["F", "8f", 0.085, 0.3886, 0.4231], ["F", "8f", 0.2153, 0.0762, 0.8276]], "relaxed_in": "r²SCAN", "starting_structure": "a calculated one from the Alexandria database"}, "values": {"band_gap_eV": 0.0, "band_gap_with_spin_orbit_eV": 0.0}, "ground_state": {"method": "r²SCAN", "program": "dft", "energy_above_hull_meV_per_atom": 69, "band_gap_eV": 0.0, "band_gap_with_spin_orbit_eV": 0.0, "magnetic_order": "none"}, "notes_on_the_results": {"notes": ["When HSE06 is made self-consistent with spin–orbit coupling, there is still no gap.", "The remaining notes are on the crystal's structure and ground state.", "The crystal lies 69 meV per atom above another structure of this formula, one built by analogy with a form of TlY₃F₁₀, in space group P6_3mc.", "In our runs, under 1% of the halogen-rich crystals that began from a measured structure were metals without moments. So the real crystal may distort, split its valences or take moments, and have a gap, though HSE06 seldom opened one in such a metal's own structure."]}, "run_times": {"this_property": ["HSE06 single point with band energies (14 atoms, 90 k-points, bands at 8 k-points): 29 s on 16 vCPUs (AMD EPYC).", "r²SCAN+SOC single point with band energies (14 atoms, 162 k-points, with a search for the band edges over many further k-points): 20 s on 16 vCPUs (Intel Xeon).", "HSE06+SOC single point with band energies (14 atoms, 90 k-points, bands at 3 k-points): 2.8 min on 32 vCPUs (Intel Xeon).", "Together these used 1.7 vCPU-hours."]}}